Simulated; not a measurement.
{"formula": "Ta2Se3", "space_group": "C2/m", "property": "magnetic moments under pressure", "method": {"name": "r²SCAN, from cells of slightly less and more volume with the shape and atoms relaxed, at 0 K", "program": "dft", "known_error": "In our tests of r²SCAN on three strongly magnetic metals, the net moment's fall with pressure was within 12% of the measured one in two of them, but three times too small in YFe₂, and in 29 crystals whose d ln m/d ln V was 1 or more, another meta-GGA found no magnetic order in half, and typically differed by a factor of two in the rest."}, "notes": ["The values leave out spin–orbit coupling."], "caution": "The crystal's structure or ground state is in some doubt; see the notes after the results.", "structure": {"cell": {"a": 14.328, "b": 3.417, "c": 9.997, "beta": 122.72}, "sites": [["Ta", "4i", 0.1674, 0, 0.3802], ["Ta", "4i", 0.2551, 0, 0.1274], ["Se", "4i", 0.0948, 0, 0.8294], ["Se", "4i", 0.3715, 0, 0.4606], ["Se", "4i", 0.3764, 0, 0.8467]], "relaxed_in": "r²SCAN", "starting_structure": "a guess, made by putting other elements into another crystal's structure, and relaxing or resizing it with learned potentials"}, "values": {"log_moment_slope_with_log_volume": null, "hydrostatic_bulk_modulus_GPa": 50.1}, "ground_state": {"method": "r²SCAN", "program": "dft", "energy_above_hull_meV_per_atom": 12, "magnetic_order": "ferromagnetic", "kind_of_order_is_decided_in_this_method": false}, "notes_on_the_results": {"notes": ["With 2% less and more volume (steps of 0.02 in ln V), and the shape and atoms relaxed, in the same magnetic order, the pressure changes by +1.21 and −0.80 GPa, which is a bulk modulus of 50.1 GPa. Each 1% of volume changes a by 0.55%, b by 0.12% and c by 0.08%, and the angles too.", "The moments are too weak for a slope, at 0.035 μB per atom. From the squeezed cell to the stretched one, the integral of the spin density's size is 0.031, 0.035 and 0.038 μB per atom.", "The remaining notes are on the crystal's structure and ground state.", "The magnetic order is undecided, since the lowest states are too close to rank with confidence. DFT often gives a metal weak moments that the real one lacks, so this one's may not be real."]}, "run_times": {"this_property": ["r²SCAN relaxation in a fixed cell, 9 runs (10 atoms, 400 k-points, spin-polarised): from 35 s (3 steps) to 81 s (6 steps) on 16 vCPUs (AMD EPYC), summing to 8.2 min."]}}